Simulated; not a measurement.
{"formula": "Mg3HfPd12", "space_group": "P4/mmm", "property": "plasma frequency and Fermi velocity", "method": {"name": "r²SCAN", "program": "The DFT code and BoltzTraP2 26.3.1", "known_error": "In our tests on 28 metals, its plasma frequencies missed the measured ones by 13% in the median and were mostly too high, most of all in the magnets Fe and FeSn, at 1.7 and 2.6 times the measured."}, "notes": ["BoltzTraP2 interpolated the bands from 10008 irreducible k-points. The sums over the Fermi surface are at 300 K, without spin–orbit coupling. The plasma frequency is Drude's, unscreened. All electrons are taken to have one mean free path λ, which isn't calculated. Correlations that make electrons heavier are left out."], "values": {"plasma_frequency_eV": 4.21, "rms_fermi_velocity_1e5_m_per_s": 3.57, "resistivity_times_mean_free_path_1e-16_ohm_m2": 12.9, "lowest_plasma_frequency_eV": 3.46, "highest_plasma_frequency_eV": 4.54, "resistivity_times_mean_free_path_along_best_axis_1e-16_ohm_m2": 11.1, "resistivity_times_mean_free_path_along_worst_axis_1e-16_ohm_m2": 19.5}, "structure": {"cell": {"a": 3.959, "c": 15.688}, "sites": [["Mg", "1a", 0, 0, 0], ["Mg", "2g", 0, 0, 0.2477], ["Hf", "1b", 0, 0, 0.5], ["Pd", "1c", 0.5, 0.5, 0], ["Pd", "1d", 0.5, 0.5, 0.5], ["Pd", "2h", 0.5, 0.5, 0.2487], ["Pd", "4i", 0, 0.5, 0.124], ["Pd", "4i", 0, 0.5, 0.3746]], "relaxed_in": "r²SCAN", "starting_structure": "a calculated one from the Alexandria database"}, "ground_state": {"method": "r²SCAN", "program": "dft", "energy_above_hull_meV_per_atom": 10, "magnetic_order": "none"}, "notes_on_the_results": {"notes": ["The plasma frequency is 4.54 eV in the ab plane and 3.46 along c, with a root mean square of 4.21. On their own k-mesh, these sums have 0.82 states per eV and atom at the Fermi level.", "The resistivity times λ is 11.1 × 10⁻¹⁶ Ω m² in the ab plane and 19.5 along c, with a harmonic mean of 12.9."]}, "run_times": {"this_property": ["r²SCAN single point with band energies, 35 runs (16 atoms, 196 k-points): from 12 s (bands at 44 k-points) to 74 s (bands at 625 k-points) on 16 vCPUs (Intel Xeon), summing to 22 min.", "BoltzTraP2, band interpolation and Boltzmann transport, 5 runs (16 atoms, 12 bands): from 4 s (44 irreducible k-points) to 15 s (1,377 irreducible k-points) on 4 vCPUs (AMD EPYC), summing to 35 s.", "BoltzTraP2, band interpolation and Boltzmann transport, 2 runs (16 atoms, 12 bands): 66 s (3,750 irreducible k-points) and 8.3 min (10,008 irreducible k-points) on 32 vCPUs (AMD EPYC).", "Together these used 11 vCPU-hours."]}}